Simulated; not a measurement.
{"formula": "K2In3GaBr6", "space_group": "C2/m", "property": "effective masses", "method": {"name": "r²SCAN+rVV10 without spin–orbit coupling or phonons, as the bare bands' conductivity masses, averaged over each edge's carriers at 300 K", "program": "The DFT code and BoltzTraP2 26.3.1", "known_error": "In our tests against HSE06 with spin–orbit coupling, r²SCAN's mean masses were 8% off for the electrons of 12 semiconductors and 13% off for the holes of nine, which were mostly too light."}, "notes": ["A carrier's mass is the harmonic mean over directions.", "The distance to the next band is the least at one k-point, among the states within 0.1 eV of the edge.", "Spin–orbit coupling on its heavy atoms can change the masses markedly.", "Coordinates of k are in the reciprocal axes of the conventional cell.", "The remaining notes are on the crystal's structure and ground state.", "The gap of a halide in r²SCAN+rVV10 is typically 25 to 35% too narrow, by our tests."], "values": {"electron_mass_mₑ": 0.44, "electron_masses_by_direction_mₑ": {"along b": 0.32, "along c": 0.34, "normal to the bc plane": 1.4}, "electron_density_of_states_mass_mₑ": 0.84, "effective_density_of_conduction_states_at_300_K_per_cm3": 1.9e+19, "conduction_bottom_at": "zone-boundary point k = (1, 0, 0)", "distance_to_the_next_conduction_band_eV": 0.46, "hole_mass_mₑ": 0.57, "hole_masses_by_direction_mₑ": {"along c": 0.38, "along b": 0.39, "normal to the bc plane": 11}, "hole_density_of_states_mass_mₑ": 1.6, "effective_density_of_valence_states_at_300_K_per_cm3": 5e+19, "valence_top_at": "near k = (0, 0.5, 0)", "distance_to_the_next_valence_band_eV": 0.44}, "structure": {"cell": {"a": 20.137, "b": 4.572, "c": 9.242, "beta": 104.54}, "sites": [["K", "4i", 0.3361, 0, 0.165], ["In", "2a", 0, 0, 0], ["In", "4i", 0.3314, 0, 0.6583], ["Ga", "2c", 0, 0, 0.5], ["Br", "4i", 0.158, 0, 0.5876], ["Br", "4i", 0.1682, 0, 0.0851], ["Br", "4i", 0.4975, 0, 0.7384]], "relaxed_in": "r²SCAN+rVV10", "starting_structure": "a calculated one from the Alexandria database"}, "ground_state": {"method": "r²SCAN+rVV10", "program": "dft", "energy_above_hull_meV_per_atom": 92, "magnetic_order": "none"}, "run_times": {"this_property": ["r²SCAN+rVV10 single point with band energies, 6 runs (12 atoms, 24 k-points): from 16 s (bands at 250 k-points) to 35 s (bands at 320 k-points) on 16 vCPUs (Intel Xeon), summing to 2.3 min.", "BoltzTraP2, band interpolation and Boltzmann transport (12 atoms, 3 bands, 749 irreducible k-points): 23 s on 4 vCPUs (Intel Xeon).", "Together these used 38 vCPU-minutes."]}}